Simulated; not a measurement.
{"material": "NbB₂ on 3C-SiC(110)", "family": "contacts to silicon carbide", "design": {"semiconductor": "3C-SiC", "face": "(110)", "contact": "NbB2"}, "name": "NbB₂ on 3C-SiC(110)", "semiconductor": "3C-SiC", "semiconductor_face": "(110)", "contact": "NbB2", "contact_structure": "AlB₂ type", "contact_space_group": "P6/mmm", "spin": "none, so any magnetic order is left out", "terminating_element": null, "segregated_element": null, "method": "Periodic cells of alternating semiconductor and contact, each with two interfaces and its own orientation of the contact, which takes the strain. The learned potential PET-MAD chose each cell's endings and arrangement. Our DFT code then relaxed all but the semiconductor's middle in r²SCAN (PAW, 480 eV). A barrier joins r²SCAN's Fermi level to the bulk's HSE06 band edges through the electrostatic potential in that middle, with spin–orbit coupling in the valence edge. It and the interface energy are means of the cell's two interfaces. The interface energy is against the bulk semiconductor and the strained contact, whose strain energy is the learned potential's, at the chemical potentials given, which are in the middle of any range that is left free, and against the pure element for any added atoms. That with no reservoir has each cell at the potentials that favour it least, of those that the two crystals allow. A relaxation has settled once its forces are under 0.12 eV/Å and the next step promises under 0.03 eV, or once they are under 0.35 eV/Å and two steps have gained under 0.03 eV.", "check_against_measurements": {"summary": "This method failed its comparison with measurements on such contacts. Against 8 published barriers of cleanly laid or reacted contacts on bare 6H-SiC, it was 0.39 eV off (root mean square), and 0.18 eV too high on average. Seven more, on oxygen-covered 3C-SiC, were 0.71 eV too low. Over all 15, the difference between two contacts was 0.51 eV off, which is worse than the 0.41 eV of predicting none, and had the right sign in only 12 of 23 pairs that differ by 0.2 eV or more. Most compounds, and interface energies, are unchecked. The calculated gaps are 0.11 to 0.14 eV under the measured ones in Hara's thesis (Kyoto University). So these values are this method's, and aren't known to be a real contact's.", "properties": {}}, "notes": ["with one cell, the barrier is that of the arrangement found, and another search could give a different one", "every interface is clean and at 0 K; the search lets the outer 3 to 4 Å of each crystal mix, which for a reactive metal can take up most or all of the contact, as that may be only 11 Å thick", "the search is short and can miss the lowest arrangement, and the barriers have no image lowering or band bending", "the k-mesh is shifted to leave out the zone's centre, so states at a band's very edge aren't sampled; a negative barrier means that the Fermi level lies in the band, and its size is rough", "VASP supplied the band edges' small steps from the k-mesh to the true extrema, and the spin–orbit shift"], "electron_barrier_eV": 0.8, "hole_barrier_eV": 1.42, "hse06_band_gap_eV": 2.22, "interface_energy_J_per_m2": 2.62, "interface_energy_with_no_reservoir_J_per_m2": 2.7, "values_are": "means over the cells", "cells_without_a_result": 0, "barrier_standard_error_eV": 0.27, "barrier_standard_error_is": "from the 0.27 eV by which such a contact's cells usually scatter", "chemical_potentials_against_the_elements_eV": {"Si": -0.36, "C": -0.36, "Nb": -1.13, "B": -0.57}, "cells": [{"contact_face": "(10-11)", "contact_strains_percent": [1.9, -0.8], "area_angstrom2": 53.6, "formula": "C56B47Nb24Si56", "electron_barrier_eV": 0.8, "hole_barrier_eV": 1.42, "interface_energy_J_per_m2": 2.62, "rough_electron_barriers_at_the_semiconductors_upper_and_lower_faces_from_the_field_in_its_middle_eV": [0.58, 1.02], "k_mesh": [4, 4, 1], "largest_force_eV_per_angstrom": 0.104, "relaxation_settled": true, "thickest_mixed_layer_angstrom": 0.0, "contact_atoms": 71, "contact_atoms_over_3.6_angstrom_from_the_semiconductors": 48, "structure_from_the_learned_potential": {"lattice_angstrom": [[6.157, 0.0, 0.0], [0.0, 8.707, 0.0], [2.304, 2.267, 34.674]], "species": ["B", "B", "B", "B", "Nb", "Nb", "Nb", "Nb", "B", "B", "B", "B", "B", "B", "B", "B", "Nb", "Nb", "Nb", "Nb", "B", "B", "B", "B", "Si", "C", "Si", "Si", "C", "C", "Si", "C", "Si", "Si", "Si", "Si", "C", "C", "C", "C", "Si", "C", "Si", "C", "Si", "C", "Si", "C", "Si", "C", "Si", "C", "Si", "C", "Si", "C", "Si", "C", "Si", "C", "Si", "C", "Si", "C", "Si", "C", "Si", "C", "Si", "C", "Si", "C", "Si", "C", "Si", "C", "Si", "C", "Si", "C", "Si", "C", "Si", "C", "Si", "C", "Si", "C", "Si", "C", "Si", "C", "Si", "C", "Si", "C", "Si", "C", "Si", "C", "Si", "C", "Si", "C", "Si", "Si", "Si", "C", "C", "Si", "C", "C", "C", "C", "Si", "Si", "C", "C", "Si", "Si", "C", "C", "Si", "Si", "C", "Si", "C", "Si", "C", "Si", "Si", "C", "C", "Si", "Si", "C", "B", "B", "B", "Nb", "Nb", "Nb", "Nb", "B", "B", "B", "B", "B", "B", "B", "B", "Nb", "Nb", "Nb", "Nb", "B", "B", "B", "B", "B", "B", "B", "B", "Nb", "Nb", "Nb", "Nb", "B", "B", "B", "B", "B", "B", "B", "B", "Nb", "Nb", "Nb", "Nb", "B", "B", "B", "B"], "cartesian_positions_angstrom": [[0.768, 3.6, -13.07], [3.848, 3.6, -13.07], [2.311, 7.961, -13.076], [5.389, 7.961, -13.075], [3.878, 6.061, -12.702], [0.799, 6.061, -12.702], [2.282, 1.71, -12.708], [5.36, 1.71, -12.707], [2.314, 4.161, -12.35], [5.393, 4.161, -12.35], [3.844, 8.519, -12.357], [0.766, 8.519, -12.358], [5.453, 5.291, -10.881], [2.374, 5.291, -10.881], [3.786, 0.937, -10.884], [0.707, 0.937, -10.884], [3.794, 3.441, -10.648], [0.715, 3.441, -10.648], [5.444, 7.794, -10.65], [2.366, 7.794, -10.651], [3.944, 5.834, -10.311], [0.865, 5.834, -10.311], [2.215, 1.479, -10.314], [5.294, 1.479, -10.314], [4.347, 6.581, -8.398], [3.344, 3.266, -8.418], [1.268, 6.581, -8.398], [1.809, 2.226, -8.398], [0.266, 3.267, -8.418], [5.89, 7.622, -8.418], [4.888, 2.226, -8.398], [2.811, 7.622, -8.418], [3.118, 4.351, -6.954], [6.118, -0.002, -6.954], [0.039, 4.351, -6.954], [3.04, -0.003, -6.954], [1.544, 5.428, -6.922], [4.623, 5.429, -6.922], [1.534, 1.074, -6.92], [4.612, 1.075, -6.92], [4.633, 6.534, -5.39], [3.063, 3.268, -5.387], [4.603, 2.181, -5.39], [3.094, 7.622, -5.387], [1.554, 6.534, -5.39], [6.142, 3.268, -5.387], [1.524, 2.18, -5.39], [6.173, 7.622, -5.387], [0.0, 0.0, -3.848], [4.618, 5.442, -3.848], [0.0, 4.354, -3.848], [4.618, 1.088, -3.848], [3.079, 0.0, -3.848], [1.539, 5.442, -3.848], [3.079, 4.354, -3.848], [1.539, 1.088, -3.848], [1.539, 2.177, -2.309], [0.0, 7.619, -2.309], [1.539, 6.531, -2.309], [0.0, 3.265, -2.309], [4.618, 2.177, -2.309], [3.079, 7.619, -2.309], [4.618, 6.531, -2.309], [3.079, 3.265, -2.309], [3.079, 4.354, -0.77], [1.539, 1.088, -0.77], [3.079, 0.0, -0.77], [1.539, 5.442, -0.77], [6.157, 4.354, -0.77], [4.618, 1.088, -0.77], [6.157, 0.0, -0.77], [4.618, 5.442, -0.77], [4.618, 6.531, 0.77], [3.079, 3.265, 0.77], [4.618, 2.177, 0.77], [3.079, 7.619, 0.77], [1.539, 6.531, 0.77], [0.0, 3.265, 0.77], [1.539, 2.177, 0.77], [0.0, 7.619, 0.77], [0.0, 0.0, 2.309], [4.618, 5.442, 2.309], [0.0, 4.354, 2.309], [4.618, 1.088, 2.309], [3.079, 0.0, 2.309], [1.539, 5.442, 2.309], [3.079, 4.354, 2.309], [1.539, 1.088, 2.309], [1.539, 2.177, 3.848], [0.0, 7.619, 3.848], [1.539, 6.531, 3.848], [0.0, 3.265, 3.848], [4.618, 2.177, 3.848], [3.079, 7.619, 3.848], [4.618, 6.531, 3.848], [3.079, 3.265, 3.848], [3.078, 4.35, 5.394], [1.539, 1.091, 5.393], [3.078, 0.002, 5.388], [1.539, 5.439, 5.386], [0.0, 4.35, 5.395], [4.618, 1.09, 5.391], [0.001, 0.002, 5.387], [4.618, 5.439, 5.385], [4.618, 6.528, 6.922], [1.539, 6.526, 6.925], [4.617, 2.174, 6.939], [3.077, 7.62, 6.924], [0.001, 7.621, 6.924], [1.54, 2.178, 6.942], [-0.002, 3.26, 6.939], [3.08, 3.262, 6.939], [1.539, 5.425, 8.454], [4.618, 5.434, 8.451], [3.073, 0.013, 8.456], [0.006, 0.012, 8.457], [4.618, 1.093, 8.484], [1.539, 1.106, 8.493], [-0.002, 4.342, 8.485], [3.081, 4.342, 8.486], [3.066, 7.59, 9.961], [0.012, 7.588, 9.962], [4.618, 6.529, 9.982], [1.54, 6.496, 9.999], [6.151, 3.255, 10.06], [4.619, 2.168, 10.065], [3.086, 3.253, 10.06], [1.539, 2.187, 10.082], [4.619, 5.481, 11.474], [0.01, 8.66, 11.479], [3.066, 8.661, 11.48], [1.541, 5.413, 11.494], [4.618, 1.04, 11.542], [6.128, 4.432, 11.566], [3.112, 4.431, 11.566], [1.539, 1.107, 11.596], [3.08, 7.84, 13.339], [-0.002, 7.84, 13.339], [4.616, 3.424, 13.335], [6.09, 1.58, 13.53], [3.148, 1.581, 13.531], [1.54, 5.968, 13.612], [4.619, 5.985, 13.643], [6.122, 4.057, 13.811], [3.114, 4.061, 13.816], [4.618, 8.378, 13.996], [1.539, 8.346, 14.002], [1.538, 0.866, 15.288], [-0.002, 5.21, 15.287], [3.079, 5.212, 15.288], [4.617, 0.84, 15.335], [1.538, 3.341, 15.518], [4.616, 3.339, 15.641], [3.077, 7.633, 15.725], [0.0, 7.633, 15.725], [0.003, 1.42, 15.98], [3.072, 1.42, 15.98], [1.538, 5.742, 16.025], [4.617, 5.753, 16.045], [0.004, 2.54, 17.379], [3.069, 2.54, 17.379], [1.538, 6.873, 17.437], [4.617, 6.879, 17.445], [3.074, 4.991, 17.748], [0.001, 4.991, 17.749], [4.617, 0.648, 17.772], [1.538, 0.636, 17.771], [1.536, 3.093, 18.065], [4.614, 3.087, 18.093], [3.078, 7.437, 18.137], [-0.0, 7.437, 18.137], [1.532, 4.189, 19.499], [4.611, 4.19, 19.502], [3.08, 8.551, 19.518], [0.001, 8.551, 19.518], [4.62, 6.64, 19.87], [1.541, 6.642, 19.868], [-0.005, 2.296, 19.846], [3.069, 2.296, 19.846], [3.07, 4.742, 20.209], [-0.006, 4.742, 20.209], [4.62, 0.395, 20.218], [1.541, 0.396, 20.216]]}, "structure_relaxed_in_r2scan": {"lattice_angstrom": [[6.157, 0.0, 0.0], [0.0, 8.707, 0.0], [2.307, 2.373, 34.63]], "species": ["B", "B", "B", "B", "Nb", "Nb", "Nb", "Nb", "B", "B", "B", "B", "B", "B", "B", "B", "Nb", "Nb", "Nb", "Nb", "B", "B", "B", "B", "Si", "C", "Si", "Si", "C", "C", "Si", "C", "Si", "Si", "Si", "Si", "C", "C", "C", "C", "Si", "C", "Si", "C", "Si", "C", "Si", "C", "Si", "C", "Si", "C", "Si", "C", "Si", "C", "Si", "C", "Si", "C", "Si", "C", "Si", "C", "Si", "C", "Si", "C", "Si", "C", "Si", "C", "Si", "C", "Si", "C", "Si", "C", "Si", "C", "Si", "C", "Si", "C", "Si", "C", "Si", "C", "Si", "C", "Si", "C", "Si", "C", "Si", "C", "Si", "C", "Si", "C", "Si", "C", "Si", "C", "Si", "Si", "Si", "C", "C", "Si", "C", "C", "C", "C", "Si", "Si", "C", "C", "Si", "Si", "C", "C", "Si", "Si", "C", "Si", "C", "Si", "C", "Si", "Si", "C", "C", "Si", "Si", "C", "B", "B", "B", "Nb", "Nb", "Nb", "Nb", "B", "B", "B", "B", "B", "B", "B", "B", "Nb", "Nb", "Nb", "Nb", "B", "B", "B", "B", "B", "B", "B", "B", "Nb", "Nb", "Nb", "Nb", "B", "B", "B", "B", "B", "B", "B", "B", "Nb", "Nb", "Nb", "Nb", "B", "B", "B", "B"], "cartesian_positions_angstrom": [[0.761, 3.552, -13.038], [3.846, 3.548, -13.038], [2.31, 7.907, -13.044], [5.389, 7.907, -13.04], [3.879, 6.023, -12.689], [0.801, 6.026, -12.684], [2.276, 1.683, -12.686], [5.353, 1.669, -12.694], [2.306, 4.124, -12.336], [5.386, 4.126, -12.345], [3.845, 8.482, -12.349], [0.769, 8.48, -12.348], [5.443, 5.252, -10.876], [2.366, 5.26, -10.876], [3.792, 0.9, -10.874], [0.71, 0.899, -10.879], [3.79, 3.416, -10.642], [0.709, 3.415, -10.642], [5.44, 7.77, -10.638], [2.365, 7.783, -10.652], [3.936, 5.803, -10.31], [0.858, 5.796, -10.306], [2.219, 1.44, -10.307], [5.299, 1.446, -10.312], [4.354, 6.589, -8.375], [3.336, 3.245, -8.387], [1.277, 6.586, -8.377], [1.803, 2.234, -8.374], [0.258, 3.242, -8.386], [5.902, 7.6, -8.388], [4.879, 2.238, -8.372], [2.821, 7.596, -8.388], [3.123, 4.357, -6.94], [6.114, 0.002, -6.939], [0.045, 4.356, -6.939], [3.034, 0.0, -6.941], [1.548, 5.427, -6.92], [4.628, 5.427, -6.921], [1.532, 1.073, -6.92], [4.61, 1.072, -6.921], [4.633, 6.536, -5.387], [3.065, 3.269, -5.386], [4.603, 2.183, -5.387], [3.093, 7.622, -5.386], [1.555, 6.536, -5.387], [6.143, 3.268, -5.386], [1.524, 2.183, -5.387], [6.172, 7.622, -5.386], [0.0, 0.0, -3.848], [4.618, 5.442, -3.848], [0.0, 4.354, -3.848], [4.618, 1.088, -3.848], [3.079, 0.0, -3.848], [1.539, 5.442, -3.848], [3.079, 4.354, -3.848], [1.539, 1.088, -3.848], [1.539, 2.177, -2.309], [0.0, 7.619, -2.309], [1.539, 6.531, -2.309], [0.0, 3.265, -2.309], [4.618, 2.177, -2.309], [3.079, 7.619, -2.309], [4.618, 6.531, -2.309], [3.079, 3.265, -2.309], [3.079, 4.354, -0.77], [1.539, 1.088, -0.77], [3.079, 0.0, -0.77], [1.539, 5.442, -0.77], [6.157, 4.354, -0.77], [4.618, 1.088, -0.77], [6.157, 0.0, -0.77], [4.618, 5.442, -0.77], [4.618, 6.531, 0.77], [3.079, 3.265, 0.77], [4.618, 2.177, 0.77], [3.079, 7.619, 0.77], [1.539, 6.531, 0.77], [0.0, 3.265, 0.77], [1.539, 2.177, 0.77], [0.0, 7.619, 0.77], [0.0, 0.0, 2.309], [4.618, 5.442, 2.309], [0.0, 4.354, 2.309], [4.618, 1.088, 2.309], [3.079, 0.0, 2.309], [1.539, 5.442, 2.309], [3.079, 4.354, 2.309], [1.539, 1.088, 2.309], [1.539, 2.177, 3.848], [0.0, 7.619, 3.848], [1.539, 6.531, 3.848], [0.0, 3.265, 3.848], [4.618, 2.177, 3.848], [3.079, 7.619, 3.848], [4.618, 6.531, 3.848], [3.079, 3.265, 3.848], [3.079, 4.352, 5.392], [1.54, 1.094, 5.395], [3.078, 0.003, 5.384], [1.54, 5.441, 5.387], [0.0, 4.352, 5.392], [4.618, 1.092, 5.394], [0.001, 0.003, 5.384], [4.618, 5.442, 5.387], [4.618, 6.53, 6.921], [1.54, 6.528, 6.921], [4.619, 2.177, 6.939], [3.078, 7.623, 6.924], [0.001, 7.623, 6.924], [1.539, 2.181, 6.941], [-0.001, 3.265, 6.944], [3.081, 3.264, 6.943], [1.54, 5.429, 8.455], [4.618, 5.439, 8.457], [3.075, 0.02, 8.45], [0.005, 0.02, 8.449], [4.618, 1.1, 8.487], [1.54, 1.108, 8.49], [-0.002, 4.348, 8.488], [3.082, 4.348, 8.487], [3.069, 7.603, 9.955], [0.011, 7.602, 9.954], [4.619, 6.546, 9.974], [1.54, 6.523, 9.974], [6.153, 3.254, 10.073], [4.618, 2.171, 10.068], [3.084, 3.253, 10.071], [1.539, 2.185, 10.076], [4.619, 5.473, 11.449], [0.012, 8.669, 11.46], [3.066, 8.669, 11.461], [1.541, 5.429, 11.448], [4.618, 1.026, 11.548], [6.15, 4.478, 11.522], [3.089, 4.476, 11.519], [1.538, 1.09, 11.586], [3.071, 7.788, 13.311], [-0.002, 7.787, 13.309], [4.61, 3.348, 13.381], [6.084, 1.479, 13.573], [3.141, 1.481, 13.575], [1.535, 5.911, 13.626], [4.612, 5.919, 13.617], [6.133, 3.989, 13.781], [3.094, 3.991, 13.785], [4.614, 8.319, 13.998], [1.536, 8.283, 13.993], [1.535, 0.832, 15.28], [-0.0, 5.176, 15.271], [3.073, 5.177, 15.272], [4.613, 0.793, 15.344], [1.538, 3.288, 15.53], [4.611, 3.258, 15.655], [3.074, 7.616, 15.696], [-0.005, 7.615, 15.694], [0.003, 1.396, 15.975], [3.067, 1.395, 15.976], [1.535, 5.709, 16.011], [4.614, 5.726, 16.02], [0.002, 2.523, 17.369], [3.066, 2.524, 17.37], [1.537, 6.863, 17.405], [4.616, 6.862, 17.417], [3.078, 4.96, 17.741], [0.003, 4.964, 17.74], [4.61, 0.623, 17.737], [1.531, 0.621, 17.757], [1.532, 3.089, 18.067], [4.612, 3.08, 18.098], [3.079, 7.432, 18.127], [-0.001, 7.431, 18.128], [1.53, 4.221, 19.469], [4.609, 4.219, 19.48], [3.081, 8.581, 19.484], [0.001, 8.58, 19.484], [4.632, 6.671, 19.838], [1.554, 6.68, 19.838], [-0.018, 2.338, 19.83], [3.054, 2.337, 19.826], [3.068, 4.787, 20.19], [-0.007, 4.787, 20.189], [4.62, 0.432, 20.199], [1.542, 0.432, 20.198]]}}], "notes_on_the_results": {"notes": ["the search could add or remove atoms at the chemical potentials given, as if from a reservoir, and the interface energy includes what that gained; had the two crystals been their only source, with pure elements left over, the same cells would give 2.70 J/m², or less if those elements reacted in turn"]}, "run_times": ["structure search with the learned potential PET-MAD, 2 runs (183 to 191 atoms): 953 to 955 s each on 16 vCPUs (AMD EPYC).", "r²SCAN relaxation in our DFT code (183 atoms): 159 s on 16 vCPUs (Intel Xeon).", "r²SCAN single point in our DFT code (183 atoms): 418 s on 16 vCPUs (Intel Xeon)."]}